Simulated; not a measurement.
{"formula": "Cs2Li2PaS4", "space_group": "C2/m", "property": "orbital make-up of the electronic states", "method": {"name": "r²SCAN+rVV10, with Löwdin's projections of the states", "program": "our DFT code", "known_error": "In our tests on 61 crystals, our DFT code and VASP agreed within 0.05 eV on a centre and 1 point on a share nine times in ten, but another choice of orbitals often changes a share by 10 to 60% of itself, and typically moves a centre by 0.1 eV, or by 0.3 for an early metal's d and 0.7 for a metal's p."}, "notes": ["Our DFT code projects the states on free atoms' orbitals, made orthogonal by Löwdin's method, and our own script averages over energy, so counts and shares are approximate.", "A shell's centre is the mean energy of the middle 80% of its filled states, over all its element's atoms, and its marks are the means around their 10% and 90% points. Its count includes its share of the bonds, so a formally empty shell has one too.", "Energies are from the valence-band top, and states are counted down to −12 eV, or −17 for Cs 5p, Pa 6d and S 3p. A shell may have gaps between its marks, so its centre is a mean and needn't be a level. Weight in a distant band can pull a mark far out, and the centre too.", "In reality the 5f states of Pa are much changed by spin–orbit coupling and by correlation, which are left out, so their figures are only a rough guide.", "The shares of the highest filled and the lowest empty state are means over any states that are degenerate with them. Those within 0.3 eV can differ, since a flatter band nearby can outweigh that state.", "The rest of the states lies in shells that aren't named, such as most elements' outer s, or in no orbital, as between the atoms. Most metals' empty p shells aren't projected on, so their neighbours' counts and shares take in part of that weight.", "The empty d shell of Cs isn't projected on, so the other atoms' shares take in part of that weight.", "The d shell of Pa is wide enough to take in part of the neighbours' states, so its weight in the filled states can be too high.", "These states are calculated without spin–orbit coupling, which would split Cs 5p.", "The remaining notes are on the crystal's structure and ground state.", "Few compounds of Pa have been made, so a missing competing phase is likelier than usual.", "A partly filled 5f shell has several states in r²SCAN, and a calculation can end in one that is up to 0.1 eV per atom above the lowest, with another gap and another ranking of the magnetic orders.", "r²SCAN puts the filled 5f levels of protactinium too high and the empty ones too low, so the real gap may be much wider than r²SCAN's.", "With spin–orbit coupling a gap in r²SCAN+rVV10 is usually too narrow, so it needn't be nearer the real one than the gap without.", "r²SCAN+rVV10 can choose the wrong magnetic order, or give one to a crystal that really has none."], "caution": "The crystal's structure or ground state is in some doubt; see the notes after the results.", "structure": {"cell": {"a": 15.098, "b": 4.176, "c": 7.917, "beta": 108.68}, "sites": [["Cs", "4i", 0.1409, 0, 0.563], ["Li", "4i", 0.3185, 0, 0.0141], ["Pa", "2a", 0, 0, 0], ["S", "4i", 0.1901, 0, 0.1455], ["S", "4i", 0.4813, 0, 0.2182]], "relaxed_in": "r²SCAN+rVV10", "starting_structure": "a calculated one from the Alexandria database"}, "values": {"filled_shells": {"Cs 5p": {"electrons_per_atom": 5.9, "centre_eV": -9.81, "lower_mark_eV": -10.2, "upper_mark_eV": -9.5}, "Pa 6d": {"electrons_per_atom": 2.4, "centre_eV": null, "lower_mark_eV": null, "upper_mark_eV": -3.2}, "Pa 5f": {"electrons_per_atom": 1.8, "centre_eV": -1.22, "lower_mark_eV": -3.3, "upper_mark_eV": 0.0}, "S 3p": {"electrons_per_atom": 4.9, "centre_eV": -3.28, "lower_mark_eV": -4.4, "upper_mark_eV": -2.4}}, "shares_within_0.3_eV_of_the_valence_band_top_percent": {"Pa 5f": 99, "S 3p": 1, "the rest": 1}, "shares_within_0.3_eV_of_the_conduction_band_bottom_percent": {"Pa 5f": 68, "Pa 6d": 19, "S 3p": 4, "the rest": 9}, "shares_of_the_highest_filled_state_percent": {"Pa 5f": 98, "S 3p": 1, "the rest": 1}, "shares_of_the_lowest_empty_state_percent": {"Pa 6d": 64, "S 3p": 7, "the rest": 28}}, "ground_state": {"method": "r²SCAN+rVV10", "program": "our DFT code", "energy_above_hull_meV_per_atom": 0, "magnetic_order": "antiferromagnetic"}, "notes_on_the_results": {"notes": ["Part of Pa 6d lies far down, among the s bands, which pull its lower mark down to −13.2 eV, and can pull its centre too, which comes out at −5.48 eV, so neither is given as a value.", "The highest energy at which Cs 5p holds most of the states is −9.38 eV, and the next band begins 4.55 eV above that.", "The remaining notes are on the crystal's structure and ground state.", "The ground state's moments on protactinium are the spins alone, without the orbital moments that spin–orbit coupling brings. The real moments on protactinium, and their order, may be quite different, or they may vanish."]}, "run_times": {"this_property": ["Our DFT code, r²SCAN+rVV10 single point with density of states (18 atoms, 80 k-points, 8×8×8 k-mesh for the density of states, spin-polarised): 98 s on 16 vCPUs (Intel Xeon)."]}}